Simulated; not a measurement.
{"formula": "PdIn6Ga2O8", "space_group": "Fm-3m", "property": "Seebeck coefficient against doping and temperature", "of": {"carriers": "electrons"}, "method": {"name": "Boltzmann equation at a constant relaxation time, on HSE06's bands with spin–orbit coupling, as our own script fitted them to its levels and r²SCAN's", "program": "The DFT code and BoltzTraP2 26.3.1", "known_error": "In our only tests with gaps over 1 eV in r²SCAN, on three oxides and TiCoSb, whose gaps reach 2.2 eV, it fell short of all 14 measured coefficients, typically by a third."}, "notes": ["BoltzTraP2 interpolated the bands from 79 k-points that symmetry leaves distinct, and misses further points near the edges by about 1 meV.", "Each mass is that of one parabolic band with as many electrons and the same conductivity or Seebeck coefficient.", "While one sign of carrier conducts, the coefficient depends on how the relaxation time changes with energy, and not on its length. The second set of values has scattering in proportion to the density of states, which in doped crystals missed measurements by more, nearly always falling short, and sometimes had the wrong sign.", "Doping only moves the Fermi level in the static crystal's bands, which is crude at 10²¹ per cm³. Phonon drag and polarons are left out, and whether the crystal can be so doped or so heated isn't calculated.", "The remaining notes are on the crystal's structure and ground state.", "The gap of an oxide of Zn, Cd, In or tetravalent Sn in r²SCAN is often half the real one."], "caution": "Some of these results are doubtful; see the notes after them.", "values": {"net_doping_per_cm3": [1e+18, 1e+19, 1e+20, 1e+21], "seebeck_coefficient_microvolt_per_K": {"300 K": [-291, -119, -32, null], "600 K": [-382, -194, -67, null], "900 K": [-440, -249, -107, null]}, "seebeck_coefficient_with_scattering_by_density_of_states_microvolt_per_K": {"300 K": [-241, -82, -14, null], "600 K": [-328, -145, -25, null], "900 K": [-380, -189, -38, null]}, "conductivity_over_relaxation_time_1e18_per_ohm_m_s": {"300 K": [0.13, 1.3, 10, null], "600 K": [0.13, 1.2, 10, null], "900 K": [0.12, 1.2, 10, null]}, "fermi_level_above_the_conduction_band_bottom_eV": {"300 K": [-0.02, 0.07, 0.34, null], "600 K": [-0.1, 0.04, 0.32, null], "900 K": [-0.2, 0.0, 0.3, null]}, "conductivity_mass_in_electron_masses": {"300 K": [0.21, 0.22, 0.27, null], "600 K": [0.22, 0.23, 0.27, null], "900 K": [0.24, 0.24, 0.28, null]}, "seebeck_mass_in_electron_masses": {"300 K": [0.2, 0.21, 0.23, null], "600 K": [0.21, 0.21, 0.25, null], "900 K": [0.22, 0.22, 0.28, null]}, "highest_power_factor_over_relaxation_time_1e10_W_per_m_K2_s": {"300 K": 1.8, "600 K": 8.1, "900 K": 19}, "doping_at_that_power_factor_per_cm3": {"300 K": 8e+18, "600 K": 2e+20, "900 K": 3e+20}, "seebeck_coefficient_at_that_power_factor_microvolt_per_K": {"300 K": -131, "600 K": -63, "900 K": -92}, "with_a_coefficient_of_at_least_100_microvolt_per_K": {"highest_power_factor_over_relaxation_time_1e10_W_per_m_K2_s": {"600 K": 5.0, "900 K": 13}, "doping_at_that_power_factor_per_cm3": {"600 K": 3e+19, "900 K": 1e+20}, "seebeck_coefficient_at_that_power_factor_microvolt_per_K": {"600 K": -130, "900 K": -100}}, "gap_of_these_bands_eV": 1.86}, "structure": {"cell": {"a": 10.011}, "sites": [["Pd", "4a", 0, 0, 0], ["In", "24e", 0.2525, 0, 0], ["Ga", "8c", 0.25, 0.25, 0.25], ["O", "32f", 0.3587, 0.3587, 0.3587]], "relaxed_in": "r²SCAN", "starting_structure": "a guess, made by putting other elements into another crystal's structure, and relaxing or resizing it with learned potentials"}, "ground_state": {"method": "r²SCAN", "program": "dft", "energy_above_hull_meV_per_atom": 0, "magnetic_order": "none"}, "notes_on_the_results": {"notes": ["The bands are r²SCAN's, corrected by a fit to HSE06's own levels at 33 k-points. Near the edges the fit misses a point that is left out of it by about 1 meV, on average.", "The bands have a gap of 1.86 eV, against a gap of 1.27 eV in r²SCAN with spin–orbit coupling.", "Within 0.3 eV of their bottom, the conduction bands have minima at Γ (one valley).", "A null Seebeck coefficient at one doping is where the Fermi level would lie over 0.5 eV beyond the gap, which wasn't calculated.", "The highest power factor is sought among the dopings of 10¹⁷ to 10²¹ per cm³ that give the coefficient the carriers' own sign, and leave the Fermi level within 0.5 eV of the gap. At 600 and 900 K it is still rising at one of those limits. At 600 and 900 K its coefficient is under 100 μV/K in size, so the carriers' own conduction of heat would leave a poor thermoelectric."]}, "run_times": {"this_property": ["r²SCAN+SOC single point with band energies, 5 runs (17 atoms, 4×4×4 k-mesh): from 10 s (bands at 3 k-points) to 19 s (bands at 79 k-points) on 16 vCPUs (AMD EPYC), summing to 67 s.", "Gaussian-process model of a hybrid's correction to the bands, 3 runs: 1 s each on 4 vCPUs (AMD EPYC), summing to 3 s.", "HSE06+SOC single point with band energies, 3 runs (17 atoms, 16 k-points, light settings): from 69 s (bands at 9 k-points) to 82 s (bands at 12 k-points) on 16 vCPUs (AMD EPYC), summing to 3.7 min.", "BoltzTraP2, band interpolation and Boltzmann transport (17 atoms, 4 bands, 79 irreducible k-points): 4 s on 4 vCPUs (AMD EPYC).", "BoltzTraP2, band interpolation and search for valleys (17 atoms, 4 bands, 79 irreducible k-points): 3 s on 4 vCPUs (AMD EPYC).", "Together these used 78 vCPU-minutes."]}}